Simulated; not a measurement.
{"series": "O adatoms on faces of Ni", "what_changes": "the face", "about": "These values are gathered from the members' own records, and the series may have further members that aren't given here. A pair of members is compared in the methods that have both. The methods disagree on it if two put it in opposite orders, each by more than any stated margin, and it's otherwise too close to tell if one is within that margin. Signs are counted likewise. A percentage is null where the mean size is within the margin. Agreement between methods doesn't show that they're right.", "quantities": [{"quantity": "barrier for hopping, in the easiest direction, in eV", "methods_and_checks": ["Plane-wave PAW in the DFT code. Sites and paths were searched on a learned potential that was corrected to each member's first method, and were converged in every semilocal one, while any hybrid's values are single points. A barrier for hopping is the highest saddle on the lowest route that was found from the adatom's lowest site to a copy of it, less that site's energy. On flat faces, mostly of metals, r²SCAN+rVV10's barriers have a median error of 26% against 87 measurements, which misses our mark of 20%."], "members": [{"member": "Ni(100)", "RPBE": 0.569, "r²SCAN+rVV10": 0.806}, {"member": "Ni(111)", "RPBE": 0.5, "r²SCAN+rVV10": 0.615}], "agreement": {"margin": 0.02, "r²SCAN+rVV10 against RPBE": {"on_each_member's_sign": {"agree": 2, "disagree": 0}, "on_each_pair's_order": {"agree": 1, "disagree": 0}, "mean_difference": 0.176, "mean_absolute_difference_as_percent_of_the_mean_size": 32.9, "mean_absolute_difference_in_changes_between_members_as_percent_of_their_mean_size": 176.8}}}, {"quantity": "adsorption energy, in eV", "methods_and_checks": ["Plane-wave PAW in the DFT code. Sites and paths were searched on a learned potential that was corrected to each member's first method, and were converged in every semilocal one, while any hybrid's values are single points. An adsorption energy is from the clean slab and the free atom, and is negative where the atom binds. Against 26 measured adsorption energies of metal atoms, nearly all on metals, r²SCAN+rVV10's median error is 26% (0.53 eV; always guessing the measured median gives 15%), and it binds too strongly in 21. That misses our mark of 10%."], "members": [{"member": "Ni(100)", "RPBE": -5.202, "r²SCAN+rVV10": -5.891}, {"member": "Ni(111)", "RPBE": -5.006, "r²SCAN+rVV10": -5.539}], "agreement": {"margin": 0.02, "r²SCAN+rVV10 against RPBE": {"on_each_member's_sign": {"agree": 2, "disagree": 0}, "on_each_pair's_order": {"agree": 1, "disagree": 0}, "mean_difference": -0.611, "mean_absolute_difference_as_percent_of_the_mean_size": 12.0, "mean_absolute_difference_in_changes_between_members_as_percent_of_their_mean_size": 79.6}}}]}